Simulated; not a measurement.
{"material": "amorphous Hf₅₃Si₄₇ oxide", "family": "amorphous high-κ oxides", "design": {"base": "Hf", "second": "Si", "second_percent": 47, "third": null, "third_percent": 0, "fourth": null, "fourth_percent": 0, "nitrogen": 0}, "nominal_atomic_percent": {"Hf": 17.67, "O": 66.67, "Si": 15.67}, "method": "One cell of this glass, which learned potentials quenched from the melt and DFT then relaxed. One cell's values scatter about the glass's. Springs kept the hot anions from pairing. So fast a quench leaves more disorder than a real glass has, and the composition may really crystallise or unmix. VASP then calculated the cells in r²SCAN+rVV10 at one k-point, without spin. A learned potential proposes how the ions follow a strain or a field, and directions in which it slides are pinned. That can leave one cell's modulus a fifth too high. The moduli are Voigt's averages, an upper bound. Neighbours are counted within 1.32 times the cation's usual distance to its three nearest anions, and their means are over the cations. The mean bond length averages each kind of bond's median. The formation energy is from the elements' crystals and molecules, with no correction. The electrons' responses are plain r²SCAN's. The spectrum is of independent electrons on a finer mesh, with the empty bands raised by HSE06's shift. Tauc's line is fitted where α is 30,000 to 200,000 per cm, and no gap is given where it ends well below the cells' lowest transitions. The index is at 633 nm, from ε∞ in a finite field, with that spectrum's dispersion.", "check_against_measurements": {"summary": "Against measurements on dense films and bulk glasses of oxides and oxynitrides, this method's mean error, and its root-mean-square error in a change, were: density 1% low and 5% (45 cases); Young's modulus 18% low and 21% (29 cases); index 1% high and 3% (34 cases); dielectric constant κ 3% low and 37% (76 cases); Tauc gap 13% low and 23% (31 cases, and 1 with no value). Over amorphous materials of all sorts, they were 1% high and 2% for 50 bond lengths, and 1% high and 13% for 53 coordination numbers. No formation energy or thermal conductivity was compared.", "properties": {"density": {"bar": "met", "least_change_taken_as_resolved": "12%"}, "Young's modulus": {"bar": "missed, with an error in a change of 21% (23% among films), against a bar of 11% and 64% for predicting no change", "least_change_taken_as_resolved": "26%"}, "refractive index": {"bar": "missed, with an error in a change of 4.1% among films, against a bar of 3.5% and 19% for predicting no change", "least_change_taken_as_resolved": "7%"}, "dielectric constant κ": {"bar": "missed, with an error in a change of 37% (45% among films), against a bar of 15% and 90% for predicting no change", "least_change_taken_as_resolved": "57%"}, "Tauc gap": {"bar": "missed, with an error in a change of 23%, against a bar of 9% and 39% for predicting no change", "least_change_taken_as_resolved": "26%"}, "mean bond length": {"bar": "missed, with an error in a change of 2.7% among films, against a bar of 2% and 22% for predicting no change", "least_change_taken_as_resolved": "4%"}, "mean coordination number": {"bar": "missed, with an error in a change of 13% (15% among films), against a bar of 10% and 69% for predicting no change", "least_change_taken_as_resolved": "17%"}}}, "atoms_in_the_cell": {"Hf": 18, "O": 68, "Si": 16}, "density_g_per_cm3": 5.692, "youngs_modulus_gpa": 86.664, "mean_coordination": 5.176, "mean_bond_length_angstrom": 1.921, "formation_energy_ev_per_atom": -3.312, "bulk_modulus_gpa": 60.266, "shear_modulus_gpa": 34.381, "failures": [], "structure_from_the_learned_potential": {"cubic_cell_side_angstrom": 11.259, "positions_angstrom": {"Hf": [[10.982, 7.492, 8.197], [7.834, 5.662, 8.53], [3.659, 4.122, 1.712], [4.942, 1.444, 10.883], [9.757, 3.384, 2.875], [7.07, 4.245, 0.989], [1.66, 8.638, 2.809], [5.429, 2.741, 7.399], [9.729, 0.037, 3.538], [8.139, 11.212, 0.655], [10.255, 10.95, 8.421], [7.259, 0.203, 8.327], [9.141, 2.957, 6.528], [5.881, 8.528, 9.864], [1.939, 2.19, 8.33], [6.607, 3.714, 4.281], [4.46, 4.763, 9.693], [9.084, 8.381, 10.702]], "O": [[8.716, 0.026, 9.859], [6.157, 1.73, 4.147], [5.237, 3.656, 11.188], [0.014, 5.208, 11.078], [4.544, 3.44, 5.484], [6.637, 5.743, 4.393], [3.776, 3.322, 8.601], [5.018, 8.432, 0.655], [10.508, 9.085, 9.402], [9.294, 4.421, 1.163], [5.092, 6.545, 10.474], [4.277, 10.87, 0.157], [10.93, 1.823, 3.645], [3.76, 5.905, 7.214], [7.63, 8.102, 5.362], [6.141, 4.338, 8.67], [1.1, 8.903, 0.875], [5.991, 10.307, 9.173], [8.855, 3.631, 4.649], [9.156, 4.53, 7.64], [5.832, 10.481, 2.116], [1.799, 5.889, 5.168], [3.382, 1.635, 6.862], [2.411, 4.314, 3.166], [8.494, 9.922, 7.301], [5.894, 1.618, 9.054], [0.587, 0.744, 8.548], [0.166, 9.482, 7.18], [9.435, 6.955, 0.696], [0.115, 10.249, 2.712], [5.02, 7.562, 5.52], [8.499, 0.793, 4.964], [1.31, 8.931, 4.785], [10.0, 10.102, 0.487], [2.726, 1.467, 10.079], [9.834, 6.513, 9.519], [0.972, 2.842, 0.42], [3.403, 9.482, 2.437], [11.129, 4.679, 3.532], [9.895, 9.422, 5.09], [5.4, 3.934, 2.52], [6.479, 10.404, 4.671], [6.312, 0.828, 6.627], [9.259, 1.146, 1.944], [0.985, 3.683, 9.168], [8.168, 4.94, 10.467], [6.585, 6.135, 1.268], [1.099, 0.291, 0.62], [9.041, 1.247, 7.675], [7.048, 3.281, 6.345], [6.283, 8.176, 3.271], [9.529, 7.474, 6.911], [2.081, 2.069, 4.688], [3.357, 2.033, 1.126], [4.778, 8.081, 8.243], [8.228, 10.136, 2.7], [3.936, 6.141, 1.614], [2.698, 4.638, 10.956], [6.472, 6.381, 7.246], [11.164, 2.491, 6.242], [7.582, 7.631, 9.421], [1.227, 6.301, 7.687], [0.245, 0.084, 5.269], [7.445, 9.366, 0.072], [2.18, 3.866, 6.637], [7.72, 3.333, 2.593], [1.353, 6.741, 2.798], [6.724, 1.351, 0.416]], "Si": [[5.007, 7.025, 7.058], [3.099, 2.786, 5.731], [2.0, 1.578, 0.295], [1.305, 5.392, 3.672], [4.53, 9.864, 1.378], [9.652, 5.527, 11.181], [5.165, 6.781, 0.87], [1.138, 4.156, 10.692], [6.731, 9.729, 3.232], [6.853, 0.67, 5.076], [0.536, 1.698, 5.011], [0.247, 10.239, 1.049], [6.395, 7.288, 4.661], [2.227, 5.534, 6.676], [8.806, 8.748, 6.197], [0.219, 9.73, 5.588]]}}, "structure_relaxed_by_dft": {"cubic_cell_side_angstrom": 11.149, "positions_angstrom": {"Hf": [[10.861, 7.391, 8.151], [7.754, 5.651, 8.418], [3.627, 4.152, 1.711], [4.816, 1.696, 10.632], [9.681, 3.278, 2.79], [6.968, 4.07, 0.912], [1.736, 8.567, 2.725], [5.437, 2.705, 7.349], [9.651, 11.108, 3.53], [7.937, 0.069, 0.656], [10.183, 10.803, 8.331], [7.251, 0.18, 8.201], [9.118, 2.959, 6.486], [5.726, 8.511, 9.764], [1.987, 2.085, 8.285], [6.589, 3.693, 4.245], [4.289, 4.878, 9.476], [8.91, 8.311, 10.632]], "O": [[8.619, 0.079, 9.788], [6.102, 1.727, 4.068], [5.073, 3.778, 11.07], [11.137, 5.235, 10.892], [4.56, 3.445, 5.439], [6.546, 5.704, 4.341], [3.872, 3.018, 8.85], [4.965, 8.404, 0.671], [10.375, 8.98, 9.349], [9.23, 4.267, 1.06], [4.989, 6.496, 10.428], [4.455, 10.851, 11.109], [10.88, 1.729, 3.579], [3.735, 5.722, 7.214], [7.52, 8.077, 5.245], [6.006, 4.383, 8.552], [1.093, 8.809, 0.798], [5.922, 10.067, 8.685], [8.815, 3.543, 4.601], [9.155, 4.532, 7.595], [5.882, 10.493, 2.013], [1.682, 5.808, 5.208], [3.482, 1.616, 6.832], [2.442, 4.269, 3.246], [8.507, 9.804, 7.196], [6.014, 1.597, 8.976], [0.679, 0.619, 8.362], [0.21, 9.258, 7.113], [9.257, 6.871, 0.728], [0.117, 10.029, 2.716], [4.867, 7.49, 5.45], [8.409, 0.689, 4.923], [1.45, 8.846, 4.715], [9.808, 9.997, 0.538], [2.588, 1.347, 10.08], [9.636, 6.485, 9.446], [0.922, 2.884, 0.497], [3.373, 9.637, 2.307], [11.023, 4.597, 3.468], [9.877, 9.21, 5.008], [5.35, 3.873, 2.498], [6.291, 10.3, 4.604], [6.263, 0.863, 6.546], [9.136, 1.131, 1.956], [0.986, 3.562, 9.091], [8.03, 4.87, 10.326], [6.538, 6.018, 1.241], [0.979, 0.333, 0.749], [9.044, 1.217, 7.572], [7.044, 3.292, 6.327], [6.108, 8.108, 3.192], [9.385, 7.312, 6.868], [2.141, 1.952, 4.658], [3.3, 2.052, 1.169], [4.539, 7.9, 8.223], [8.167, 9.962, 2.707], [3.898, 6.172, 1.709], [2.628, 4.692, 10.831], [6.409, 6.4, 7.119], [11.126, 2.478, 6.159], [7.408, 7.565, 9.352], [1.237, 6.16, 7.76], [0.24, 0.029, 5.258], [7.267, 9.384, 11.142], [2.229, 3.752, 6.651], [7.67, 3.318, 2.572], [1.36, 6.677, 2.799], [6.655, 1.66, 0.4]], "Si": [[4.908, 6.957, 6.99], [3.147, 2.722, 5.665], [1.918, 1.583, 0.405], [1.285, 5.328, 3.67], [4.548, 9.914, 1.265], [9.501, 5.466, 11.053], [5.147, 6.747, 0.925], [1.094, 4.145, 10.587], [6.644, 9.637, 3.183], [6.761, 0.65, 5.001], [0.579, 1.63, 4.953], [0.184, 10.101, 1.05], [6.265, 7.238, 4.598], [2.168, 5.413, 6.678], [8.743, 8.602, 6.103], [0.298, 9.553, 5.524]]}}, "run_times": ["melt and quench on the learned potential PET-MAD-S 1.6, 6 runs (102 atoms): 3,647 to 8,170 s each on 4 vCPUs (AMD EPYC, Intel Xeon).", "r²SCAN+rVV10 relaxation in VASP, 6 runs (102 atoms): 297 to 1,984 s each on 16 vCPUs (AMD EPYC, Intel Xeon).", "r²SCAN response to a field in VASP, 4 runs (102 atoms): 946 to 1,689 s each on 16 vCPUs (AMD EPYC, Intel Xeon).", "r²SCAN+rVV10 force constants in VASP, 4 runs (102 atoms): 469 to 864 s each on 16 vCPUs (AMD EPYC, Intel Xeon).", "r²SCAN+rVV10 elastic constants in VASP, 6 runs (102 atoms): 795 to 1,424 s each on 16 vCPUs (AMD EPYC, Intel Xeon).", "HSE06 levels in VASP, 4 runs (102 atoms): 144 to 257 s each on 16 vCPUs (AMD EPYC, Intel Xeon).", "r²SCAN optical spectrum in VASP, 4 runs (102 atoms): 489 to 727 s each on 16 vCPUs (AMD EPYC, Intel Xeon)."]}